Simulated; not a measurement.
{"formula": "Fe4OF7", "space_group": "Cm", "property": "Bader charges", "method": {"name": "r²SCAN+U (U = 2.5 eV on Fe), with Bader's analysis of the density", "program": "our DFT code", "known_error": "In our tests on over 100 crystals, our DFT code's and VASP's mean charges of an element differed by 0.01 e in the median, and by about 0.3 e at most, in perchlorates, where our DFT code's match a calculation with all the electrons."}, "notes": ["Sites are numbered by element in the order of the structure's list, and are given only where an element's atoms differ by 0.05 e or more.", "A Bader charge is not an oxidation state: in a salt it's usually smaller, and in an alloy it also counts how the atoms share the space.", "Our own script averages the atoms' charges, and gives any maximum of the density on a bond between two like atoms of a non-metal or metalloid to those atoms.", "The remaining notes are on the crystal's structure and ground state.", "In our tests on five chlorides and bromides, the gap in r²SCAN with a U was up to 1.5 eV too narrow. We have tested no fluoride, whose gap may be several eV too narrow.", "r²SCAN+U can choose the wrong magnetic order, or give one to a crystal that really has none.", "With a U, an order of the d orbitals can distort a crystal far more than it really does."], "structure": {"cell": {"a": 9.192, "b": 6.709, "c": 6.48, "beta": 134.15}, "sites": [["Fe", "2a", 0, 0, 0], ["Fe", "2a", 0.0039, 0, 0.529], ["Fe", "2a", 0.4638, 0, 0.2168], ["Fe", "2a", 0.4997, 0, 0.7562], ["O", "2a", 0.1749, 0, 0.9153], ["F", "2a", 0.1897, 0, 0.4617], ["F", "2a", 0.7747, 0, 0.5107], ["F", "2a", 0.8034, 0, 0.0786], ["F", "4b", 0.4855, 0.2025, 0.4922], ["F", "4b", 0.4864, 0.2044, 0.9885]], "relaxed_in": "r²SCAN+U (U = 2.5 eV on Fe)", "starting_structure": "a calculated one from the Alexandria database"}, "values": {"mean_charges_e": {"Fe": 1.7, "O": -1.21, "F": -0.8}, "charges_of_unlike_sites_e": {"Fe1": 1.59, "Fe2": 2.01, "Fe3": 1.58, "Fe4": 1.62}, "mean_basin_volumes_Å3": {"Fe": 9.3, "O": 13.9, "F": 13.2}}, "ground_state": {"method": "r²SCAN+U", "program": "our DFT code", "energy_above_hull_meV_per_atom": 33, "magnetic_order": "ferrimagnetic"}, "notes_on_the_results": {"notes": ["The remaining notes are on the crystal's structure and ground state.", "The crystal's relaxation began in space group Imm2 with 12 atoms in the primitive cell, and didn't keep that symmetry."]}, "run_times": {"this_property": ["Our DFT code, r²SCAN+U single point with Bader charges (12 atoms, 256 k-points, spin-polarised): 98 s on 16 vCPUs (Intel Xeon)."]}}